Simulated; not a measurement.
{"reaction": "GeCl4(OH2) → GeCl4 + H2O", "what": "Loss of OH2 from aquatetrachlorogermanium as a neutral molecule, in the gas", "ligands": {"OH2": "aqua"}, "about": "Each species is calculated as one uncharged molecule in vacuum, in its lowest form found, whatever its form in a real solid, liquid or vapour. Molecules are chosen to fill series, and some have never been made.", "series": ["Loss of OH2 from MCl4(OH2) as a neutral molecule, in the gas", "Loss of L from GeCl4L as a neutral molecule, in the gas"], "method": {"program": "The DFT code, in Gaussian basis sets, with all electrons and scalar relativity (X2C).", "structures": "Shapes, conformers and spins were searched with the learned potential OrbMol-v2. The lowest few of each spin were then relaxed in PBE0-D3(BJ), which also gave the harmonic vibrations. That used x2c-TZVPPall on C and H, and the energies' basis on other atoms.", "energies": "Single points on those structures, each with a search for lower electronic states, in x2c-TZVPPall (quadruple zeta from K on) with added diffuse functions, and with no counterpoise correction. Open shells are unrestricted, and so is a singlet where that lowers it. Each species has the spin that is lowest in ωB97M-V, which is the main method. ωB97M(2) is a double hybrid.", "CCSD(T)": "On restricted Hartree–Fock orbitals, in x2c-TZVPPall, plus MP2's change on going to x2c-QZVPPall with added diffuse functions. Hf to Hg instead have cc-pwCVTZ-PP and cc-pwCVQZ-PP, with core potentials. The valence is correlated, with any shells just under it, and the rest is frozen. It isn't extrapolated to a complete basis.", "thermal_terms": "An ideal gas at 1 bar, of rigid rotors with PBE0-D3(BJ)'s unscaled harmonic vibrations. The entropy of modes under about 100 cm⁻¹ is damped by Grimme's formula. Only one conformer counts, so entropies and free energies of floppy molecules are rough. All the methods share these terms, and the spin–orbit shift.", "charges_and_bond_orders": "Intrinsic charges and spin populations come from the DFT code's own form of intrinsic atomic orbitals, and bond orders are Wiberg–Mayer indices in similar orbitals.", "spin_orbit_coupling": "Only degenerate radicals' first-order lowering is counted, from their PBE0 orbitals, or for a free atom from the DFT code's built-in PBE atom."}, "check_against_measurements": "This reaction counts as unchecked, as the check had too few cases like it. On 25 measured binding enthalpies of neutral ligands (mostly CO on transition metals, and amines and ethers on group 13), ωB97M-V is off by a mean of 13 kJ/mol (12%), and misses the marks that were set beforehand.", "check_of_the_search": "Of 139 random reactions that were searched again, with 2.5 times the effort and other random starts, 0 of 263 species and 2 of 32 saddles came out over 4 kJ/mol lower. The largest fall in a barrier was 41 kJ/mol (13%). The reaction enthalpies moved by a mean of 0.1 kJ/mol (0.04%). That leaves out 1 whose repeat hadn't ended.", "products_less_reactants": {"enthalpy_at_298_K_kJ_per_mol": {"ωB97M-V": 6.8, "PBE0-D3(BJ)": 5.5, "r²SCAN-D4": 6.5, "ωB97M(2)": 5.4, "CCSD(T)": 4.6}, "agreement": "The 5 values agree on its sign. They span 2 kJ/mol, or 33% of ωB97M-V's.", "its_parts_kJ_per_mol": {"ωB97M-V electronic energy": 12.0, "spin–orbit shift": 0.0, "PBE0-D3(BJ) zero-point energy": -3.2, "heating to 298 K": -1.9}, "PBE0-D3(BJ)_entropy_at_298_K_J_per_mol_K": 84, "ωB97M-V_Gibbs_energy_at_1_bar_kJ_per_mol": {"298 K": -18, "500 K": -38, "700 K": -58}, "D3(BJ)_dispersion's_part_of_PBE0's_value_kJ_per_mol": 6.0}, "the_broken_bond_in_PBE0-D3(BJ)": {"ligand": "OH2", "binds": "not bonded to the centre", "distances_Å": {"Ge–O": 3.357}, "bond_order": 0.0, "ligand's_intrinsic_charge_e": 0.0, "ligand's_Bader_charge_e": 0.0, "electronic_energy_to_part_the_unrelaxed_fragments_kJ_per_mol": 12, "their_relaxation_afterwards_kJ_per_mol": {"the rest": -1, "the ligand": 0}}, "ceilings_on_the_rate": {"method": "A rough ceiling, as no path was searched: the equilibrium constant, times the rate at which the two products would rejoin if every collision of hard spheres 5 Å across did so, and at most kT/h. A barrier to rejoining, a change of spin or the need to line up makes the real rate lower, perhaps by powers of ten. It's the forward rate alone, in the high-pressure limit, so a small molecule at a reactor's pressure can be far slower, and a surface far faster. The rates aren't checked against measurements, and an error of 10 kJ/mol changes one 8-fold at 300 °C. The methods share their entropies, whose error can be tenfold too, and isn't in the spread.", "200 °C": "In every method it's at the cap that kT/h sets, 10^13.0 per s, so the energies don't limit it.", "300 °C": "In every method it's at the cap that kT/h sets, 10^13.1 per s, so the energies don't limit it.", "400 °C": "In every method it's at the cap that kT/h sets, 10^13.1 per s, so the energies don't limit it."}, "species": [{"species": "GeCl4(OH2)", "name": "aquatetrachlorogermanium", "formula": "H2Cl4GeO", "spin": "singlet", "starts_relaxed": {"by the learned potential": 40, "by DFT, until clearly higher": 6}, "in_PBE0-D3(BJ)": {"bonds_to_the_centre": [{"ligand": "Cl", "count": 3, "distances_Å": {"Ge–Cl": 2.119}, "bond_order": 0.89, "relaxed_force_constant_N_per_m": 248, "ligand's_intrinsic_charge_e": -0.27}, {"ligand": "Cl", "count": 1, "distances_Å": {"Ge–Cl": 2.105}, "bond_order": 0.92, "relaxed_force_constant_N_per_m": 280, "ligand's_intrinsic_charge_e": -0.24}, {"ligand": "OH2", "count": 1, "binds": "not bonded to the centre", "distances_Å": {"Ge–O": 3.357}, "bond_order": 0.0, "ligand's_intrinsic_charge_e": 0.0}], "angles_degrees": {"Cl–Ge–Cl": [107, 108, 111]}, "centre's_charge_e": {"intrinsic": 1.04, "Bader": 2.0}, "dipole_moment_D": 1.8, "highest_filled_level_eV": -9.15, "orbital_gap_eV": 6.73, "zero_point_energy_kJ_per_mol": 74.9, "entropy_at_298_K_J_per_mol_K": 453, "strongest_harmonic_infrared_bands_[cm⁻¹,km/mol]": [[150, 184], [183, 106], [449, 158], [463, 87], [1635, 68]], "atoms_Å": "Ge 0.000 0.000 0.000; Cl 1.911 0.305 0.862; Cl 0.300 -0.848 -1.920; Cl -0.997 1.849 -0.272; Cl -1.156 -1.337 1.142; O -0.426 1.387 3.027; H -0.826 2.231 2.811; H 0.484 1.592 3.245"}}, {"species": "GeCl4", "name": "germanium tetrachloride", "formula": "Cl4Ge", "spin": "singlet", "starts_relaxed": {"by the learned potential": 16, "by DFT, until clearly higher": 3}, "in_PBE0-D3(BJ)": {"bonds_to_the_centre": [{"ligand": "Cl", "count": 4, "distances_Å": {"Ge–Cl": 2.113}, "bond_order": 0.9, "relaxed_force_constant_N_per_m": 276, "ligand's_intrinsic_charge_e": -0.26}], "angles_degrees": {"Cl–Ge–Cl": [109, 110]}, "centre's_charge_e": {"intrinsic": 1.03, "Bader": 1.99}, "dipole_moment_D": 0.0, "highest_filled_level_eV": -9.67, "orbital_gap_eV": 7.15, "zero_point_energy_kJ_per_mol": 15.0, "entropy_at_298_K_J_per_mol_K": 348, "strongest_harmonic_infrared_bands_[cm⁻¹,km/mol]": [[167, 23], [456, 248]], "atoms_Å": "Ge 0.000 0.000 0.000; Cl -0.201 1.581 -1.387; Cl -1.105 0.449 1.744; Cl 2.038 -0.244 0.501; Cl -0.732 -1.786 -0.858"}}, {"species": "H2O", "name": "water", "formula": "H2O", "smiles": "O", "spin": "singlet"}], "notes_on_the_results": {"remarks": ["In the lowest form found, OH2 is only loosely held, over 1.3 times the sum of the covalent radii from the centre."]}, "run_times": ["search over shapes, conformers and spins, with the learned potential OrbMol-v2, 3 runs (3 to 8 atoms): 13 to 51 s each on 4 vCPUs (AMD EPYC).", "PBE0-D3(BJ) relaxations and vibrations, in the DFT code, 3 runs (3 to 8 atoms): 7 to 678 s each on 4 vCPUs (AMD EPYC).", "single points in four functionals, with PBE0's charges and bond orders, in the DFT code, 3 runs (3 to 8 atoms): 13 to 77 s each on 4 vCPUs (AMD EPYC).", "CCSD(T) in a triple-zeta basis, and MP2 in a quadruple-zeta one, in the DFT code (8 atoms): 54 s on 16 vCPUs (AMD EPYC).", "CCSD(T) in a triple-zeta basis, and MP2 in a quadruple-zeta one, in the DFT code (5 atoms): 21 s on 8 vCPUs (AMD EPYC).", "CCSD(T) in a triple-zeta basis, and MP2 in a quadruple-zeta one, in the DFT code (3 atoms): 3 s on 4 vCPUs (AMD EPYC).", "PBE0-D3(BJ) single points of the two unrelaxed fragments, in the DFT code (5 atoms): 8 s on 4 vCPUs (AMD EPYC)."]}